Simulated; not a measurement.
{"formula": "Rb2ZnSe2", "space_group": "Ibam", "property": "band gap", "method": {"name": "HSE06, without phonons or spin–orbit coupling, but for the values that name the coupling", "program": "dft", "known_error": "In our tests on 150 semiconductors to which it gave 1 to 4 eV, HSE06 missed the measured gap by 0.3 eV on average, and was up to about 1 eV too narrow in ionic ones."}, "notes": ["HSE06's band edges were sought on its k-mesh, at points where the ground state's bands lie at or near their edges, and where its own levels pointed to a narrower gap. So a place that symmetry doesn't fix is usually taken from those bands, and is only rough.", "In our tests on 16 gaps under 4 eV, HSE06 with the coupling was 0.2 eV narrower than measured on average, and it can be 1 eV narrower in an ionic crystal.", "Coordinates of k are in the reciprocal axes of the conventional cell."], "structure": {"cell": {"a": 7.098, "b": 13.625, "c": 6.515}, "sites": [["Rb", "8j", 0.1713, 0.3548, 0], ["Zn", "4a", 0, 0, 0.25], ["Se", "8j", 0.1834, 0.1008, 0]], "relaxed_in": "r²SCAN+rVV10", "starting_structure": "a calculated one, made by putting other elements into a structure from the Materials Project or the Crystallography Open Database and relaxing it with the learned potential PET-OMat"}, "values": {"band_gap_eV": 3.17, "gap_type": "indirect", "valence_top_at": "near k = (0, 0, 0.25)", "conduction_bottom_at": "Γ", "least_direct_gap_eV": 3.2, "least_direct_gap_at": "Γ", "band_gap_with_spin_orbit_eV": 3.08}, "ground_state": {"method": "r²SCAN+rVV10", "program": "dft", "energy_above_hull_meV_per_atom": 0, "band_gap_eV": 2.66, "magnetic_order": "none"}, "notes_on_the_results": {"notes": ["At their nearest, the two edges' k-points lie 0.24 Å⁻¹ apart.", "The gap with spin–orbit coupling is HSE06's, less the 0.09 eV that the coupling takes from the gap in r²SCAN on this structure."]}, "run_times": {"this_property": ["HSE06 single point with band energies (10 atoms, 32 k-points, bands at 4 k-points): 11 s on 16 vCPUs (AMD EPYC).", "r²SCAN single point, 2 runs (10 atoms): 10 s (32 k-points) and 19 s (128 k-points) on 4 vCPUs (Intel Xeon).", "r²SCAN single point with band energies, 2 runs (10 atoms, 32 k-points): 11 s (bands at 11 k-points) and 25 s (bands at 61 k-points) on 4 vCPUs (Intel Xeon).", "r²SCAN+SOC single point with band energies (10 atoms, 32 k-points, with a search for the band edges over many further k-points): 10 s on 16 vCPUs (AMD EPYC).", "Together these used 9.9 vCPU-minutes.", "Of these, the runs added for a study of the band edges with spin–orbit coupling (methods run: r²SCAN, r²SCAN+SOC) used 7.0 vCPU-minutes.", "A calculation may also rest on runs that weren't added for it."]}}